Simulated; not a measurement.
{"formula": "Tl4CaMn3F12", "space_group": "Im-3m", "property": "orbital make-up of the electronic states", "method": {"name": "r²SCAN+U (U = 1.7 eV on Mn), with Löwdin's projections of the states", "program": "our DFT code", "known_error": "In our tests on eleven compounds of Cr to Ni, VASP's U, which acts on other orbitals than our DFT code's, gave the d states 1 to 9 points more of the valence edge, in one made the lowest empty state another band's, and moved the d states' centre up by up to 0.4 eV and the anion's p down by up to 0.6 in the five where those were compared, while another choice of orbitals often changes a share by 10 to 60% of itself."}, "notes": ["Our DFT code projects the states on free atoms' orbitals, made orthogonal by Löwdin's method, and our own script averages over energy, so counts and shares are approximate.", "A shell's centre is the mean energy of the middle 80% of its filled states, over all its element's atoms, and its marks are the means around their 10% and 90% points. Its count includes its share of the bonds, so a formally empty shell has one too.", "What a shell has below the lowest energy that is counted, as in the 2s bands of N, O and F, is left out, so its count can be short.", "Energies are from the valence-band top, and states are counted down to −12 eV, or −17 for Tl 6s. A shell may have gaps between its marks, so its centre is a mean and needn't be a level. Weight in a distant band can pull a mark far out, and the centre too.", "The U lowers the filled states of the shell that it acts on and raises the empty ones, so these figures depend on its size.", "The shares of the highest filled and the lowest empty state are means over any states that are degenerate with them. Those within 0.3 eV can differ, since a flatter band nearby can outweigh that state.", "The rest of the states lies in shells that aren't named, such as most elements' outer s, or in no orbital, as between the atoms. Most metals' empty p shells aren't projected on, so their neighbours' counts and shares take in part of that weight.", "The empty d shell of Ca is projected on for the shares, and not for the counts.", "The d shell of Ca is wide enough to take in part of the neighbours' states, so its weight in the filled states can be too high.", "These states are calculated without spin–orbit coupling, which would split Tl 6p.", "The remaining notes are on the crystal's structure and ground state.", "In our tests on five chlorides and bromides, the gap in r²SCAN with a U was up to 1.5 eV too narrow. We have tested no fluoride, whose gap may be several eV too narrow.", "With spin–orbit coupling a gap in r²SCAN+U is usually too narrow, so it needn't be nearer the real one than the gap without.", "r²SCAN+U can choose the wrong magnetic order, or give one to a crystal that really has none."], "caution": "The crystal's structure or ground state is in some doubt; see the notes after the results.", "values": {"filled_shells": {"Tl 6s": {"electrons_per_atom": 1.9, "centre_eV": -3.58, "lower_mark_eV": -5.8, "upper_mark_eV": -1.9}, "Tl 6p": {"electrons_per_atom": 0.4, "centre_eV": -4.42, "lower_mark_eV": -5.5, "upper_mark_eV": -2.9}, "Mn 3d": {"electrons_per_atom": 5.1, "centre_eV": -1.69, "lower_mark_eV": -5.1, "upper_mark_eV": -0.1}, "F 2p": {"electrons_per_atom": 5.7, "centre_eV": -4.13, "lower_mark_eV": -5.5, "upper_mark_eV": -2.6}}, "shares_within_0.3_eV_of_the_valence_band_top_percent": {"Mn 3d": 71, "F 2p": 25, "the rest": 3}, "shares_within_0.3_eV_of_the_conduction_band_bottom_percent": {"Tl 6p": 77, "F 2p": 5, "Mn 3d": 2, "Ca 3d": 2, "Tl 6s": 1, "the rest": 15}, "shares_of_the_highest_filled_state_percent": {"Mn 3d": 70, "F 2p": 28, "the rest": 2}, "shares_of_the_lowest_empty_state_percent": {"Tl 6p": 76, "F 2p": 3, "Ca 3d": 3, "Mn 3d": 2, "the rest": 16}}, "structure": {"cell": {"a": 8.585}, "sites": [["Tl", "8c", 0.25, 0.25, 0.25], ["Ca", "2a", 0, 0, 0], ["Mn", "6b", 0, 0.5, 0.5], ["F", "12d", 0.25, 0, 0.5], ["F", "12e", 0.2579, 0, 0]], "relaxed_in": "r²SCAN+U (U = 1.7 eV on Mn)", "starting_structure": "a calculated one from the Alexandria database"}, "ground_state": {"method": "r²SCAN+U", "program": "our DFT code", "energy_above_hull_meV_per_atom": 12, "magnetic_order": "antiferromagnetic"}, "notes_on_the_results": {"notes": ["The remaining notes are on the crystal's structure and ground state.", "The ground state's band edges weren't searched for again with spin–orbit coupling, so its gap with that may be too wide."]}, "run_times": {"this_property": ["Our DFT code, r²SCAN+U single point with density of states, 2 runs (40 atoms, 3×3×3 k-mesh, 7×7×7 k-mesh for the density of states, spin-polarised): 57 to 78 s each on 16 vCPUs (Intel Xeon).", "Of these, the runs added for the analysis of the shells (methods run: r²SCAN+U) used 21 vCPU-minutes.", "Of these, the runs added for the analysis of the band edges (methods run: r²SCAN+U) used 15 vCPU-minutes.", "A calculation may also rest on runs that weren't added for it."]}}